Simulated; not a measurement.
{"formula": "SrSi7N10", "space_group": "Pc", "property": "spontaneous polarisation and its reversal", "method": {"name": "r²SCAN, by the Berry phase along a path from a relaxed non-polar structure, at 0 K", "program": "The DFT code, with our own scripts for that structure, the path, the branch and the barrier", "known_error": "No measurement tests this route's polarisation, but those of 22 ferroelectric phases were typically 28% from the measured ones in our tests."}, "notes": ["The polarisation by this route is the change from the reference, a non-polar structure halfway to the reversed crystal, on the one branch that the Berry phase follows over 7 points of a path from there to the crystal, which are interpolated and not relaxed. It is the charge that this route carries, and one that moves other atoms, or turns whole molecules, can give another size or the opposite sign.", "The components add as vectors along the cell's oblique axes, and so aren't projections.", "The reference was relaxed with its symmetry held, and is given with its own axes, origin and order of sites.", "The shifts of the crystal's sites run from the reference to the crystal, and are measured from the mean of the N atoms.", "The ideal field comes from the path's steepest slope of the energy against the polarisation, with the whole crystal turning over at once. Real crystals switch at far lower fields, by moving the walls between domains, if they don't break down first.", "The remaining notes are on the crystal's structure and ground state.", "The gap in r²SCAN is typically 20 to 30% too narrow, by our tests."], "caution": "Some of these results are doubtful; see the notes after them.", "structure": {"cell": {"a": 6.835, "b": 6.729, "c": 9.61, "beta": 106.12}, "sites": [["Sr", "2a", 0.0051, 0.0504, 0.0054], ["Si", "2a", 0.1015, 0.3761, 0.3556], ["Si", "2a", 0.2853, 0.3655, 0.6721], ["Si", "2a", 0.4121, 0.0258, 0.3372], ["Si", "2a", 0.467, 0.3708, 0.9773], ["Si", "2a", 0.5972, 0.0267, 0.649], ["Si", "2a", 0.6548, 0.3805, 0.2811], ["Si", "2a", 0.8419, 0.395, 0.5913], ["N", "2a", 0.0634, 0.3821, 0.532], ["N", "2a", 0.2037, 0.156, 0.3334], ["N", "2a", 0.2472, 0.416, 0.8404], ["N", "2a", 0.3826, 0.1317, 0.6879], ["N", "2a", 0.4524, 0.4618, 0.1412], ["N", "2a", 0.5044, 0.1175, 0.9931], ["N", "2a", 0.632, 0.1297, 0.3006], ["N", "2a", 0.6644, 0.4986, 0.4406], ["N", "2a", 0.7952, 0.1659, 0.6437], ["N", "2a", 0.8719, 0.422, 0.2263]], "relaxed_in": "r²SCAN", "starting_structure": "a calculated one from the Materials Project"}, "values": {"spontaneous_polarisation_μC_per_cm2": null, "switching_barrier_upper_bound_meV_per_atom": 271, "polar_well_depth_upper_bound_meV_per_atom": 238, "ideal_switching_field_upper_bound_MV_per_cm": 125, "polarisation_by_this_route_μC_per_cm2": 87.9, "its_components_along_the_axes_μC_per_cm2": {"a": -77.0, "c": -68.9}, "quanta_between_branches_μC_per_cm2": {"a": 25.8, "c": 36.3}, "shifts_along_the_polarisation_Å": {"Sr": 0.16, "Si1": 0.06, "Si2": 0.75, "Si3": 0.18, "Si4": 0.48, "Si5": 0.28, "Si6": 0.19, "Si7": 0.9, "N1": -0.24, "N2": 0.15, "N3": -0.35, "N4": 0.22, "N5": 0.0, "N6": 0.23, "N7": 0.21, "N8": -0.52, "N9": 0.41, "N10": -0.1}, "reference_band_gap_eV": 4.4, "reference_energy_above_the_crystal_meV_per_atom": 238, "reference_structure": {"space_group": "P2/c", "cell": {"a": 6.791, "b": 6.853, "c": 9.742, "beta": 108.91}, "sites": [["Sr", "2e", 0, 0.0359, 0.25], ["Si", "2f", 0.5, 0.3442, 0.25], ["Si", "4g", 0.0735, 0.366, 0.5992], ["Si", "4g", 0.3507, 0.378, 0.9684], ["Si", "4g", 0.4036, 0.0327, 0.5879], ["N", "2e", 0, 0.6376, 0.25], ["N", "2f", 0.5, 0.0989, 0.25], ["N", "4g", 0.1652, 0.4065, 0.052], ["N", "4g", 0.1957, 0.1626, 0.5775], ["N", "4g", 0.3766, 0.1341, 0.9434], ["N", "4g", 0.4223, 0.4434, 0.3759]]}}, "ground_state": {"method": "r²SCAN", "program": "dft", "energy_above_hull_meV_per_atom": 16, "magnetic_order": "none"}, "notes_on_the_results": {"notes": ["The polarisation is given as this route's and not as the crystal's, since the route breaks covalent bonds of N, and so doesn't show that a field could reverse the crystal.", "The path has a hump, 59% of the way from the crystal to the reference. It may be far smaller or absent on a better path, and another route could be easier. Without the hump, the barrier would be the reference's own height.", "The path has a gap at every point that was calculated.", "Another reference, in space group P2/c, lies 239 meV per atom above the crystal. Its unrelaxed path's barrier is 389 meV per atom. By that route the polarisation would be 82.9 μC/cm² along [1 0 −0.13], since other atoms end in other places, and so more or less charge is carried across the crystal."]}, "run_times": {"this_property": ["The learned potential PET-OMat, screening of polarisation-switching paths (36 atoms, 2 paths): 16 s on 4 vCPUs (Intel Xeon).", "r²SCAN relaxation, 2 runs (36 atoms, 24 k-points): 80 s (15 steps) and 83 s (12 steps) on 16 vCPUs.", "r²SCAN single point, 2 runs (36 atoms, 90 k-points): 10 to 13 s each on 16 vCPUs (AMD EPYC).", "r²SCAN single point with band energies, 5 runs (36 atoms, 24 k-points): from 6 s (bands at 11 k-points) to 28 s (bands at 74 k-points) on 16 vCPUs, summing to 73 s.", "r²SCAN single point with Berry-phase polarisation, 14 runs (36 atoms, 48 k-points): 28 to 75 s each on 16 vCPUs, summing to 13 min.", "Together these used 4.7 vCPU-hours."]}}